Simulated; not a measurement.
{"formula": "MgAuGa", "space_group": "Pnma", "property": "Mössbauer parameters", "of": {"nucleus": "197Au"}, "method": {"name": "r²SCAN", "program": "dft", "known_error": "Those of linear gold(I) were 11 to 38% too small, and those of square-planar gold(III) up to 1.9 mm/s off, most of all where the measured one is near zero."}, "notes": ["Spin–orbit coupling is left out, which can move the gradients at and beside Au. In our tests it moved some heavy elements' by next to nothing, and Bi's in Bi₂Se₃ by over half.", "The line was fitted to shifts from −1.47 to +2.45 mm/s, so one outside that range may be further off."], "values": {"sites": {"Au": {"isomer_shift_mm_per_s": null, "quadrupole_splitting_mm_per_s": 2.28, "Vzz_1e21_V_per_m2": 20.3, "asymmetry": 0.59, "Vzz_axis": "at 89° to its shortest bond (to Ga)"}}}, "structure": {"cell": {"a": 6.514, "b": 4.099, "c": 8.102}, "sites": [["Mg", "4c", 0.0388, 0.25, 0.1669], ["Au", "4c", 0.2662, 0.25, 0.854], ["Ga", "4c", 0.158, 0.25, 0.5475]], "relaxed_in": "r²SCAN", "starting_structure": "a calculated one from the Open Quantum Materials Database"}, "ground_state": {"method": "r²SCAN", "program": "dft", "energy_above_hull_meV_per_atom": 0, "magnetic_order": "none"}, "notes_on_the_results": {"notes": ["The parameters are for atoms at rest. Velocities are for the γ ray of 77.3 keV. The splitting has the sign of eQVzz, for the ground level's tabulated quadrupole moment Q of +547 mb (Stone, IAEA, INDC(NDS)-0833, 2021).", "At Au the isomer shift comes out as +4.94 mm/s.", "By Löwdin's projections in the DFT code, Au's d orbitals hold 9.66 electrons, and dxy + dx²−y² − (dxz + dyz)/2 − dz² is −0.04, with z along the axis of Vzz. These counts move charge from anions to cations, so they compare only between sites with like neighbours, and to about 0.03 electron. A positive imbalance makes Vzz more positive, but uneven p orbitals, which aren't counted, often outweigh it.", "The isomer shift is against a source in Pt, from the density at the nucleus by a straight line that is fitted to the measured shifts of 12 sites. It misses those by nearly a fifth of their range, so the shift isn't given as a value."]}, "run_times": {"this_property": ["r²SCAN single point with electric field gradients (12 atoms, 864 k-points): 1.9 min on 4 vCPUs (Intel Xeon).", "r²SCAN single point with electric field gradients on a coarser k-mesh as a check (12 atoms, 400 k-points): 27 s on 4 vCPUs (Intel Xeon).", "r²SCAN single point (12 atoms, 420 k-points): 16 s on 16 vCPUs (AMD EPYC).", "Together these used 14 vCPU-minutes."]}}